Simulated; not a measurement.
{"formula": "BaAcAlS4", "space_group": "P2_1/m", "property": "refractive index and optical absorption", "method": {"name": "r²SCAN+rVV10 by independent particles, moved to HSE06's gap, without excitons, local fields, phonons or spin–orbit coupling", "program": "dft", "known_error": "In our tests on 54 crystals with direct gaps over 1.2 eV, it missed the refractive index measured below the gap by 3% on average, while Abbe numbers were about a quarter too high, and absorption near the edge was often only half the measured."}, "notes": ["The onsets share the error of HSE06's gap. In our tests on 150 semiconductors to which it gave 1 to 4 eV, HSE06 missed the measured gap by 0.3 eV on average, and was up to about 1 eV too narrow in ionic ones.", "Coordinates of k are in the reciprocal axes of the conventional cell.", "The remaining notes are on the crystal's structure and ground state.", "The gap in r²SCAN+rVV10 is typically 20 to 30% too narrow, by our tests."], "values": {"refractive_index_at_long_wavelengths": 2.23, "electronic_permittivity": 4.95, "refractive_index_at_589_nm": 2.31, "refractive_index_at_589_nm_by_polarisation": {"along b": 2.29, "at 42° from a": 2.3, "at 24° from c": 2.34}, "birefringence_at_long_wavelengths": 0.052, "birefringence_at_589_nm": 0.053, "abbe_number": 20, "onset_of_direct_absorption_at_1_per_μm_eV": 3.73, "onset_above_band_gap_eV": 0.87, "onset_of_direct_absorption_at_10_per_μm_eV": 4.66, "direct_absorption_at_589_nm_per_μm": 0, "efficiency_of_an_ideal_solar_cell_0.5_μm_thick_by_direct_absorption_percent": 1.0}, "structure": {"cell": {"a": 6.742, "b": 6.711, "c": 8.625, "beta": 108.18}, "sites": [["Ba", "2e", 0.2255, 0.25, 0.4302], ["Al", "2e", 0.7184, 0.25, 0.8029], ["Ac", "2e", 0.275, 0.25, 0.948], ["S", "2e", 0.9005, 0.25, 0.0699], ["S", "2e", 0.9161, 0.25, 0.6387], ["S", "4f", 0.5037, 0.0054, 0.246]], "relaxed_in": "r²SCAN+rVV10", "starting_structure": "a calculated one from the Alexandria database"}, "ground_state": {"method": "r²SCAN+rVV10", "program": "dft", "energy_above_hull_meV_per_atom": 0, "magnetic_order": "none"}, "notes_on_the_results": {"notes": ["Every transition is moved up by 0.55 eV, which makes the least direct gap 3.05 eV, as in HSE06. The band gap in HSE06 is 2.86 eV, and without phonons nothing is absorbed between the two.", "The transition across r²SCAN+rVV10's least direct gap, at the zone-boundary point k = (0.5, 0, 0), is weak: its Kane energy 2|p|²/m is 0.20 eV, as a mean over polarisations. The first transition at that point whose mean Kane energy is 1 eV or more lies 0.96 eV higher.", "Direct absorption that is under 1 per μm, but can still matter in a thick piece, begins at the least direct gap of 3.05 eV.", "Some polarisation reaches 1 per μm at 3.65 eV, and at 4.20 eV all of them do, a spread of 0.56 eV. The first polarisation lies along b and the last at 29° from a, 90° apart.", "Up to 10 eV, the mean ε₂, smoothed by 0.1 eV, has a peak of 9.5 at 7.5 eV.", "Sunlight (AM1.5G) offers 2.7 mA/cm² above the band gap of 2.86 eV, of which a film 500 nm thick on a mirror, with no reflection at its front, absorbs 0.4 by direct transitions. With only the radiative loss of a perfect absorber with that gap, a film's efficiency would be 1.0%."]}, "run_times": {"this_property": ["HSE06 single point with band energies (14 atoms, 24 k-points, bands at 3 k-points): 51 s on 16 vCPUs (Intel Xeon).", "r²SCAN+rVV10 single point with independent-particle optics, 2 runs (14 atoms, 54 k-points): 92 s (1 k-point for the optics, 64 empty bands) and 25 min (101 empty bands, k·p interpolation between the k-points) on 4 vCPUs (Intel Xeon).", "Together these used 2.0 vCPU-hours."]}}